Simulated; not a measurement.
{"formula": "HfNi7P2", "space_group": "I4/mmm", "property": "electric field gradients and quadrupole couplings", "method": {"name": "r²SCAN", "program": "our DFT code", "known_error": "In our tests on 74 crystals, 83 quadrupole couplings of various elements lay typically 10% from the measured ones, and within 25% four times in five, though small ones can be far off."}, "notes": ["The gradients are for atoms at rest. Vzz is the tensor's principal value of largest size. A coupling is the size of eQVzz/h, for the isotope's tabulated quadrupole moment Q (Stone, IAEA, INDC(NDS)-0833, 2021). A site's number counts its element's sites in the structure's order.", "Spin–orbit coupling is left out, which can move the gradients at and beside Hf. In our tests it moved some heavy elements' by next to nothing, and Bi's in Bi₂Se₃ by over half."], "caution": "Some of these results are doubtful; see the notes after them.", "values": {"sites": {"Hf": {"Vzz_1e21_V_per_m2": 0.94, "asymmetry": 0.0, "Vzz_axis": "along c", "isotope": "177Hf", "quadrupole_coupling_size_MHz": 76.7, "highest_NQR_line_MHz": 16.4}, "Ni1": {"Vzz_1e21_V_per_m2": -2.27, "asymmetry": 0.0, "isotope": "61Ni", "quadrupole_coupling_size_MHz": 8.88, "highest_NQR_line_MHz": 4.44}, "Ni2": {"Vzz_1e21_V_per_m2": 1.24, "asymmetry": 0.0, "isotope": "61Ni", "quadrupole_coupling_size_MHz": 4.86, "highest_NQR_line_MHz": 2.43}, "Ni3": {"Vzz_1e21_V_per_m2": 1.2, "asymmetry": 0.35, "isotope": "61Ni", "quadrupole_coupling_size_MHz": 4.69, "highest_NQR_line_MHz": 2.39}, "P": {"Vzz_1e21_V_per_m2": 2.14, "asymmetry": 0.0}}}, "structure": {"cell": {"a": 3.679, "c": 17.849}, "sites": [["Hf", "2a", 0, 0, 0], ["Ni", "2b", 0, 0, 0.5], ["Ni", "4d", 0, 0.5, 0.25], ["Ni", "8g", 0, 0.5, 0.1061], ["P", "4e", 0, 0, 0.3227]], "relaxed_in": "r²SCAN", "starting_structure": "a calculated one from the Alexandria database"}, "ground_state": {"method": "r²SCAN", "program": "our DFT code", "energy_above_hull_meV_per_atom": 44, "magnetic_order": "none"}, "notes_on_the_results": {"notes": ["The gradient at Ni1, Ni2 and Ni3 is less sure than the known error says. In our repeats of gradients over 0.3 × 10²¹ V/m² that passed our other checks, our DFT code's and VASP's sizes differed by over a quarter at 17 of 48 sites of Ni and 12 of 44 of Ir, against 4% of all others.", "At Ni1, Ni2, Ni3 and P, a coarser mesh of k-points may change the gradient by up to a quarter, or by 0.04 × 10²¹ V/m² where it is small."]}, "run_times": {"this_property": ["Our DFT code, r²SCAN single point with electric field gradients (10 atoms, 3,456 k-points): 27 s on 16 vCPUs (AMD EPYC).", "Our DFT code, r²SCAN single point with electric field gradients (10 atoms, 1,600 k-points): 39 s on 4 vCPUs (AMD EPYC).", "Together these used 9.8 vCPU-minutes."]}}